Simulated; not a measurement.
{"formula": "LiAl(PO4)(OH)", "space_group": "P-1", "property": "Seebeck coefficient against doping and temperature", "of": {"carriers": "electrons"}, "method": {"name": "Boltzmann equation at a constant relaxation time, on HSE06's bands with spin–orbit coupling, as our own script fitted them to its levels and r²SCAN's", "program": "The DFT code and BoltzTraP2 26.3.1", "known_error": "In our only tests with gaps over 1 eV in r²SCAN, on three oxides and TiCoSb, whose gaps reach 2.2 eV, it fell short of all 14 measured coefficients, typically by a third."}, "notes": ["BoltzTraP2 interpolated the bands from 344 k-points that symmetry leaves distinct, and misses further points near the edges by about 1 meV.", "Each mass is that of one parabolic band with as many electrons and the same conductivity or Seebeck coefficient.", "The values without an axis are for grains of all orientations side by side. In so low a symmetry the axes are the conductivity's principal ones, which are found anew at each doping and temperature.", "While one sign of carrier conducts, the coefficient depends on how the relaxation time changes with energy, and not on its length. The second set of values has scattering in proportion to the density of states, which in doped crystals missed measurements by more, nearly always falling short, and sometimes had the wrong sign.", "The highest power factor is sought among the dopings of 10¹⁷ to 10²¹ per cm³ that give the coefficient the carriers' own sign, and leave the Fermi level within 0.5 eV of the gap.", "Doping only moves the Fermi level in the static crystal's bands, which is crude at 10²¹ per cm³. Phonon drag and polarons are left out, and whether the crystal can be so doped or so heated isn't calculated.", "The remaining notes are on the crystal's structure and ground state.", "The gap in r²SCAN is typically 20 to 30% too narrow, by our tests."], "caution": "Some of these results are doubtful; see the notes after them.", "values": {"net_doping_per_cm3": [1e+18, 1e+19, 1e+20, 1e+21], "seebeck_coefficient_microvolt_per_K": {"300 K": [-406, -215, -69, null], "600 K": [-496, -300, -125, null], "900 K": [-549, -352, -168, null]}, "seebeck_coefficient_with_scattering_by_density_of_states_microvolt_per_K": {"300 K": [-357, -172, -45, null], "600 K": [-447, -254, -89, null], "900 K": [-499, -303, -125, null]}, "seebeck_coefficient_by_axis_microvolt_per_K": {"best conducting": {"300 K": [-406, -215, -69, null], "600 K": [-496, -300, -126, null], "900 K": [-550, -353, -169, null]}, "second": {"300 K": [-406, -215, -69, null], "600 K": [-496, -300, -126, null], "900 K": [-549, -352, -168, null]}, "third": {"300 K": [-406, -214, -69, null], "600 K": [-495, -299, -125, null], "900 K": [-548, -351, -166, null]}}, "conductivity_over_relaxation_time_1e18_per_ohm_m_s": {"300 K": [0.055, 0.55, 5.3, null], "600 K": [0.054, 0.54, 5.2, null], "900 K": [0.052, 0.52, 5.1, null]}, "conductivity_over_relaxation_time_by_axis_1e18_per_ohm_m_s": {"best conducting": {"300 K": [0.057, 0.57, 5.5, null], "600 K": [0.056, 0.56, 5.4, null], "900 K": [0.054, 0.54, 5.3, null]}, "second": {"300 K": [0.056, 0.56, 5.4, null], "600 K": [0.055, 0.54, 5.3, null], "900 K": [0.053, 0.53, 5.2, null]}, "third": {"300 K": [0.052, 0.52, 5.0, null], "600 K": [0.051, 0.51, 4.9, null], "900 K": [0.049, 0.49, 4.8, null]}}, "fermi_level_above_the_conduction_band_bottom_eV": {"300 K": [-0.06, 0.01, 0.15, null], "600 K": [-0.17, -0.04, 0.13, null], "900 K": [-0.3, -0.12, 0.11, null]}, "conductivity_mass_in_electron_masses": {"300 K": [0.51, 0.51, 0.53, null], "600 K": [0.52, 0.53, 0.54, null], "900 K": [0.54, 0.54, 0.55, null]}, "seebeck_mass_in_electron_masses": {"300 K": [0.5, 0.51, 0.51, null], "600 K": [0.51, 0.51, 0.51, null], "900 K": [0.51, 0.51, 0.52, null]}, "highest_power_factor_over_relaxation_time_1e10_W_per_m_K2_s": {"300 K": 3.0, "600 K": 8.2, "900 K": 15}, "doping_at_that_power_factor_per_cm3": {"300 K": 3e+19, "600 K": 9e+19, "900 K": 2e+20}, "seebeck_coefficient_at_that_power_factor_microvolt_per_K": {"300 K": -129, "600 K": -133, "900 K": -134}, "gap_of_these_bands_eV": 7.94}, "structure": {"cell": {"a": 5.032, "b": 5.192, "c": 7.037, "alpha": 106.55, "beta": 109.33, "gamma": 97.93}, "sites": [["Li", "2i", 0.2508, 0.6088, 0.1837], ["Al", "1a", 0, 0, 0], ["Al", "1b", 0, 0, 0.5], ["H", "2i", 0.3407, 0.0703, 0.347], ["P", "2i", 0.3255, 0.6411, 0.7674], ["O", "2i", 0.1211, 0.673, 0.8905], ["O", "2i", 0.139, 0.9594, 0.2746], ["O", "2i", 0.2611, 0.7902, 0.6047], ["O", "2i", 0.3034, 0.3319, 0.6611], ["O", "2i", 0.3562, 0.2392, 0.0724]], "relaxed_in": "r²SCAN", "starting_structure": "a measured one from the Crystallography Open Database"}, "ground_state": {"method": "r²SCAN", "program": "dft", "energy_above_hull_meV_per_atom": 0, "magnetic_order": "none"}, "notes_on_the_results": {"notes": ["The bands are r²SCAN's, corrected by a fit to HSE06's own levels at 51 k-points. Near the edges the fit misses a point that is left out of it by about 2 meV, on average.", "The bands have a gap of 7.94 eV, against a gap of 6.76 eV in r²SCAN with spin–orbit coupling.", "Within 0.3 eV of their bottom, the conduction bands have minima at Γ (one valley).", "A null Seebeck coefficient at one doping is where the Fermi level would lie over 0.5 eV beyond the gap, which wasn't calculated."]}, "run_times": {"this_property": ["r²SCAN+SOC single point with band energies, 7 runs (18 atoms, 72 k-points): from 11 s (bands at 19 k-points) to 31 s (bands at 136 k-points) on 16 vCPUs (AMD EPYC), summing to 2.2 min.", "Gaussian-process model of a hybrid's correction to the bands, 3 runs: 1 to 2 s each on 4 vCPUs (Intel Xeon), summing to 5 s.", "HSE06+SOC single point with band energies, 2 runs (18 atoms, 36 k-points, light settings): 55 s (bands at 18 k-points) and 60 s (bands at 14 k-points) on 16 vCPUs (AMD EPYC).", "BoltzTraP2, band interpolation and Boltzmann transport (18 atoms, 8 bands, 344 irreducible k-points): 9 s on 4 vCPUs (Intel Xeon).", "BoltzTraP2, band interpolation and search for valleys (18 atoms, 8 bands, 344 irreducible k-points): 6 s on 4 vCPUs (Intel Xeon).", "Together these used 68 vCPU-minutes."]}}